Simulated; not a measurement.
{"series": "A free film of polar orthorhombic (Pca2₁) ZrO2 with (111) faces, 5 layers of cations thick, at its crystal's own lattice, with n × (H2O taken up) on each face of the cell", "what_changes": "the number n", "about": "These values are gathered from the members' own records, and the series may have further members that aren't given here. A pair of members is compared in the methods that have both. The methods disagree on it if two put it in opposite orders, each by more than any stated margin, and it's otherwise too close to tell if one is within that margin. Signs are counted likewise. A percentage is null where the mean size is within the margin. Agreement between methods doesn't show that they're right.", "quantities": [{"quantity": "the film's energy over the compound's usual crystal, against free H2O at 0 K, in meV per cation", "methods_and_checks": ["Single points, in VASP unless another code is named, on r²SCAN+rVV10 structures that the learned potential PET-MAD searched, at 0 K with static nuclei. One-shot HSE06 is HSE06's energy and levels on r²SCAN+rVV10's orbitals, without self-consistency. r²SCAN+rVV10's adsorption energies of water, with no vibrations, against 10 heats measured on oxides' powders: 39% off on average (our mark is 25%), and 10 are too large in size; the changes between them are 59% off (mark 50%), and 26 of 33 go the right way. This missed our marks. r²SCAN+rVV10's adsorption energies of water and ammonia, with no vibrations, against 6 from thermal desorption off single faces of TiO2 and MgO: 24% off on average (our mark is 25%), and 5 are too large in size; the changes between them are 40% off (mark 50%), and 6 of 6 go the right way. This met our marks. r²SCAN+rVV10's surface energies with water, against 7 measured on powders: 62% off on average (our mark is 25%), and 0 are too large in size; the changes between them are 92% off (mark 50%), and 13 of 17 go the right way. This missed our marks. A search with twice the effort, from another seed, found a lower form, by over 0.02 J/m², in 3 of 34 films with an ending or moved ions that keep their phase. The largest gain was 0.09 J/m², or 8% of their mean surface energy. The records give the forms so found, but a film with no such start may have missed as much."], "members": [{"member": "n = 1", "note": "A film that we count as having left this phase is 0.04 J/m² lower in r²SCAN+rVV10. Its faces have over 11 μC/cm² of uncancelled charge.", "r²SCAN+rVV10": 321.6, "r²SCAN": 281.8, "PBEsol": 268.6, "LDA": 282.2, "one-shot HSE06": 276.3}, {"member": "n = 2", "note": "A film that we count as having left this phase is 0.01 J/m² lower in r²SCAN+rVV10. Its faces have over 11 μC/cm² of uncancelled charge.", "r²SCAN+rVV10": 195.7, "r²SCAN": 169.2, "PBEsol": 162.2, "LDA": 139.8, "one-shot HSE06": 179.3}, {"member": "n = 3", "note": "Its faces have over 11 μC/cm² of uncancelled charge.", "r²SCAN+rVV10": 69.9, "r²SCAN": 60.0, "PBEsol": 51.2, "LDA": -14.8, "one-shot HSE06": 89.3}, {"member": "n = 4", "note": "Its faces have over 11 μC/cm² of uncancelled charge. Some of its molecules are on no cation, and its levels depend on how those are turned, so they aren't compared.", "r²SCAN+rVV10": -18.0, "r²SCAN": -14.5, "PBEsol": -29.2, "LDA": -129.2, "one-shot HSE06": 31.3}, {"member": "n = 5", "note": "Its faces have over 11 μC/cm² of uncancelled charge. Some of its molecules are on no cation, and its levels depend on how those are turned, so they aren't compared.", "r²SCAN+rVV10": -89.9, "r²SCAN": -75.0, "PBEsol": -103.9, "LDA": -242.7, "one-shot HSE06": -18.2}, {"member": "n = 6", "note": "Its faces have over 11 μC/cm² of uncancelled charge. Some of its molecules are on no cation, and its levels depend on how those are turned, so they aren't compared.", "r²SCAN+rVV10": -171.2, "r²SCAN": -143.2, "PBEsol": -169.2, "LDA": -335.8, "one-shot HSE06": -68.2}], "agreement": {"margin": 3.0, "all methods": {"on_each_member's_sign": {"agree": 4, "disagree": 2}, "on_each_pair's_order": {"agree": 15, "disagree": 0}}, "r²SCAN against r²SCAN+rVV10": {"on_each_member's_sign": {"agree": 6, "disagree": 0}, "on_each_pair's_order": {"agree": 15, "disagree": 0}, "mean_difference": -4.97, "mean_absolute_difference_as_percent_of_the_mean_size": 14.2, "mean_absolute_difference_in_changes_between_members_as_percent_of_their_mean_size": 14.0}, "PBEsol against r²SCAN+rVV10": {"on_each_member's_sign": {"agree": 6, "disagree": 0}, "on_each_pair's_order": {"agree": 15, "disagree": 0}, "mean_difference": -21.4, "mean_absolute_difference_as_percent_of_the_mean_size": 15.3, "mean_absolute_difference_in_changes_between_members_as_percent_of_their_mean_size": 10.2}, "LDA against r²SCAN+rVV10": {"on_each_member's_sign": {"agree": 5, "disagree": 1}, "on_each_pair's_order": {"agree": 15, "disagree": 0}, "mean_difference": -101.0, "mean_absolute_difference_as_percent_of_the_mean_size": 70.3, "mean_absolute_difference_in_changes_between_members_as_percent_of_their_mean_size": 27.7}, "one-shot HSE06 against r²SCAN+rVV10": {"on_each_member's_sign": {"agree": 5, "disagree": 1}, "on_each_pair's_order": {"agree": 15, "disagree": 0}, "mean_difference": 30.3, "mean_absolute_difference_as_percent_of_the_mean_size": 35.2, "mean_absolute_difference_in_changes_between_members_as_percent_of_their_mean_size": 30.4}}}, {"quantity": "the film's gap, in eV", "methods_and_checks": ["Single points, in VASP unless another code is named, on r²SCAN+rVV10 structures that the learned potential PET-MAD searched, at 0 K with static nuclei. One-shot HSE06 is HSE06's energy and levels on r²SCAN+rVV10's orbitals, without self-consistency. The crystals' ionisation energies in HSE06, one-shot or self-consistent, against 9 from photoemission on oxides and GaN: 7% off on average (our mark is 10%), and 3 are too large in size; the changes between them are 71% off (mark 50%), and 24 of 27 go the right way. This missed our marks. A search with twice the effort, from another seed, found a lower form, by over 0.02 J/m², in 3 of 34 films with an ending or moved ions that keep their phase. The largest gain was 0.09 J/m², or 8% of their mean surface energy. The records give the forms so found, but a film with no such start may have missed as much. With hydrogen on the faces, the levels depend on which of several nearly tied arrangements is lowest. In 33 of our first 94 watered films with several forms, those within 0.1 eV of each other differed by over 0.5 eV in the vacuum's step, and by up to 1.9 eV, or 30% of an ionisation energy. One-shot gaps are wider than self-consistent ones by 10% in TiO2, 32% in CeO2, and within 5% of them in our other compounds that had both."], "members": [{"member": "n = 1", "note": "A film that we count as having left this phase is 0.04 J/m² lower in r²SCAN+rVV10. Its faces have over 11 μC/cm² of uncancelled charge.", "r²SCAN+rVV10": 3.33, "one-shot HSE06": 4.55}, {"member": "n = 2", "note": "A film that we count as having left this phase is 0.01 J/m² lower in r²SCAN+rVV10. Its faces have over 11 μC/cm² of uncancelled charge.", "r²SCAN+rVV10": 3.44, "one-shot HSE06": 4.7}, {"member": "n = 3", "note": "Its faces have over 11 μC/cm² of uncancelled charge.", "r²SCAN+rVV10": 3.59, "one-shot HSE06": 4.85}, {"member": "n = 4", "note": "Its faces have over 11 μC/cm² of uncancelled charge. Some of its molecules are on no cation, and its levels depend on how those are turned, so they aren't compared."}, {"member": "n = 5", "note": "Its faces have over 11 μC/cm² of uncancelled charge. Some of its molecules are on no cation, and its levels depend on how those are turned, so they aren't compared."}, {"member": "n = 6", "note": "Its faces have over 11 μC/cm² of uncancelled charge. Some of its molecules are on no cation, and its levels depend on how those are turned, so they aren't compared."}], "agreement": {"margin": 0.05, "one-shot HSE06 against r²SCAN+rVV10": {"on_each_member's_sign": {"agree": 3, "disagree": 0}, "on_each_pair's_order": {"agree": 3, "disagree": 0}, "mean_difference": 1.25, "mean_absolute_difference_as_percent_of_the_mean_size": 36.1, "mean_absolute_difference_in_changes_between_members_as_percent_of_their_mean_size": 15.4}}}, {"quantity": "the energy of the change from the bare film, against free H2O at 0 K, in eV for each (H2O taken up)", "methods_and_checks": ["Single points, in VASP unless another code is named, on r²SCAN+rVV10 structures that the learned potential PET-MAD searched, at 0 K with static nuclei. One-shot HSE06 is HSE06's energy and levels on r²SCAN+rVV10's orbitals, without self-consistency. r²SCAN+rVV10's adsorption energies of water, with no vibrations, against 10 heats measured on oxides' powders: 39% off on average (our mark is 25%), and 10 are too large in size; the changes between them are 59% off (mark 50%), and 26 of 33 go the right way. This missed our marks. r²SCAN+rVV10's adsorption energies of water and ammonia, with no vibrations, against 6 from thermal desorption off single faces of TiO2 and MgO: 24% off on average (our mark is 25%), and 5 are too large in size; the changes between them are 40% off (mark 50%), and 6 of 6 go the right way. This met our marks. r²SCAN+rVV10's surface energies with water, against 7 measured on powders: 62% off on average (our mark is 25%), and 0 are too large in size; the changes between them are 92% off (mark 50%), and 13 of 17 go the right way. This missed our marks. A search with twice the effort, from another seed, found a lower form, by over 0.02 J/m², in 3 of 34 films with an ending or moved ions that keep their phase. The largest gain was 0.09 J/m², or 8% of their mean surface energy. The records give the forms so found, but a film with no such start may have missed as much."], "members": [{"member": "n = 1", "note": "A film that we count as having left this phase is 0.04 J/m² lower in r²SCAN+rVV10. Its faces have over 11 μC/cm² of uncancelled charge.", "r²SCAN+rVV10": -1.669, "r²SCAN": -1.533, "PBEsol": -1.525, "LDA": -1.96, "one-shot HSE06": -1.417}, {"member": "n = 2", "note": "A film that we count as having left this phase is 0.01 J/m² lower in r²SCAN+rVV10. Its faces have over 11 μC/cm² of uncancelled charge.", "r²SCAN+rVV10": -1.464, "r²SCAN": -1.33, "PBEsol": -1.294, "LDA": -1.692, "one-shot HSE06": -1.194}, {"member": "n = 3", "note": "Its faces have over 11 μC/cm² of uncancelled charge.", "r²SCAN+rVV10": -1.396, "r²SCAN": -1.25, "PBEsol": -1.233, "LDA": -1.643, "one-shot HSE06": -1.096}, {"member": "n = 4", "note": "Its faces have over 11 μC/cm² of uncancelled charge. Some of its molecules are on no cation, and its levels depend on how those are turned, so they aren't compared.", "r²SCAN+rVV10": -1.266, "r²SCAN": -1.124, "PBEsol": -1.126, "LDA": -1.519, "one-shot HSE06": -0.967}, {"member": "n = 5", "note": "Its faces have over 11 μC/cm² of uncancelled charge. Some of its molecules are on no cation, and its levels depend on how those are turned, so they aren't compared.", "r²SCAN+rVV10": -1.157, "r²SCAN": -1.02, "PBEsol": -1.05, "LDA": -1.442, "one-shot HSE06": -0.873}, {"member": "n = 6", "note": "Its faces have over 11 μC/cm² of uncancelled charge. Some of its molecules are on no cation, and its levels depend on how those are turned, so they aren't compared.", "r²SCAN+rVV10": -1.1, "r²SCAN": -0.964, "PBEsol": -0.984, "LDA": -1.357, "one-shot HSE06": -0.81}], "agreement": {"margin": 0.03, "all methods": {"on_each_member's_sign": {"agree": 6, "disagree": 0}, "on_each_pair's_order": {"agree": 15, "disagree": 0}}, "r²SCAN against r²SCAN+rVV10": {"on_each_member's_sign": {"agree": 6, "disagree": 0}, "on_each_pair's_order": {"agree": 15, "disagree": 0}, "mean_difference": 0.138, "mean_absolute_difference_as_percent_of_the_mean_size": 10.3, "mean_absolute_difference_in_changes_between_members_as_percent_of_their_mean_size": 2.0}, "PBEsol against r²SCAN+rVV10": {"on_each_member's_sign": {"agree": 6, "disagree": 0}, "on_each_pair's_order": {"agree": 15, "disagree": 0}, "mean_difference": 0.14, "mean_absolute_difference_as_percent_of_the_mean_size": 10.4, "mean_absolute_difference_in_changes_between_members_as_percent_of_their_mean_size": 11.8}, "LDA against r²SCAN+rVV10": {"on_each_member's_sign": {"agree": 6, "disagree": 0}, "on_each_pair's_order": {"agree": 15, "disagree": 0}, "mean_difference": -0.26, "mean_absolute_difference_as_percent_of_the_mean_size": 19.4, "mean_absolute_difference_in_changes_between_members_as_percent_of_their_mean_size": 11.1}, "one-shot HSE06 against r²SCAN+rVV10": {"on_each_member's_sign": {"agree": 6, "disagree": 0}, "on_each_pair's_order": {"agree": 15, "disagree": 0}, "mean_difference": 0.282, "mean_absolute_difference_as_percent_of_the_mean_size": 21.1, "mean_absolute_difference_in_changes_between_members_as_percent_of_their_mean_size": 8.5}}}, {"quantity": "the vacuum's level beside the polarisation's negative face, over that beside its positive one, in eV", "methods_and_checks": ["Single points, in VASP unless another code is named, on r²SCAN+rVV10 structures that the learned potential PET-MAD searched, at 0 K with static nuclei. One-shot HSE06 is HSE06's energy and levels on r²SCAN+rVV10's orbitals, without self-consistency. It hasn't been checked against measurements. A search with twice the effort, from another seed, found a lower form, by over 0.02 J/m², in 3 of 34 films with an ending or moved ions that keep their phase. The largest gain was 0.09 J/m², or 8% of their mean surface energy. The records give the forms so found, but a film with no such start may have missed as much. With hydrogen on the faces, the levels depend on which of several nearly tied arrangements is lowest. In 33 of our first 94 watered films with several forms, those within 0.1 eV of each other differed by over 0.5 eV in the vacuum's step, and by up to 1.9 eV, or 30% of an ionisation energy."], "members": [{"member": "n = 1", "note": "A film that we count as having left this phase is 0.04 J/m² lower in r²SCAN+rVV10. Its faces have over 11 μC/cm² of uncancelled charge.", "r²SCAN+rVV10": 1.55, "r²SCAN": 1.55, "PBEsol": 1.42, "LDA": 1.44}, {"member": "n = 2", "note": "A film that we count as having left this phase is 0.01 J/m² lower in r²SCAN+rVV10. Its faces have over 11 μC/cm² of uncancelled charge.", "r²SCAN+rVV10": 1.03, "r²SCAN": 1.03, "PBEsol": 0.91, "LDA": 0.92}, {"member": "n = 3", "note": "Its faces have over 11 μC/cm² of uncancelled charge.", "r²SCAN+rVV10": 1.73, "r²SCAN": 1.73, "PBEsol": 1.57, "LDA": 1.6}], "agreement": {"margin": 0.05, "all methods": {"on_each_member's_sign": {"agree": 3, "disagree": 0}, "on_each_pair's_order": {"agree": 3, "disagree": 0}}, "r²SCAN against r²SCAN+rVV10": {"on_each_member's_sign": {"agree": 3, "disagree": 0}, "on_each_pair's_order": {"agree": 3, "disagree": 0}, "mean_difference": 0.0, "mean_absolute_difference_as_percent_of_the_mean_size": 0.0, "mean_absolute_difference_in_changes_between_members_as_percent_of_their_mean_size": 0.0}, "PBEsol against r²SCAN+rVV10": {"on_each_member's_sign": {"agree": 3, "disagree": 0}, "on_each_pair's_order": {"agree": 3, "disagree": 0}, "mean_difference": -0.137, "mean_absolute_difference_as_percent_of_the_mean_size": 9.5, "mean_absolute_difference_in_changes_between_members_as_percent_of_their_mean_size": 5.7}, "LDA against r²SCAN+rVV10": {"on_each_member's_sign": {"agree": 3, "disagree": 0}, "on_each_pair's_order": {"agree": 3, "disagree": 0}, "mean_difference": -0.117, "mean_absolute_difference_as_percent_of_the_mean_size": 8.1, "mean_absolute_difference_in_changes_between_members_as_percent_of_their_mean_size": 2.9}}}, {"quantity": "the polar shift in the film's middle, as a percentage of the crystal's", "methods_and_checks": ["Single points, in VASP unless another code is named, on r²SCAN+rVV10 structures that the learned potential PET-MAD searched, at 0 K with static nuclei. One-shot HSE06 is HSE06's energy and levels on r²SCAN+rVV10's orbitals, without self-consistency. It hasn't been checked against measurements. A search with twice the effort, from another seed, found a lower form, by over 0.02 J/m², in 3 of 34 films with an ending or moved ions that keep their phase. The largest gain was 0.09 J/m², or 8% of their mean surface energy. The records give the forms so found, but a film with no such start may have missed as much. With hydrogen on the faces, the levels depend on which of several nearly tied arrangements is lowest. In 33 of our first 94 watered films with several forms, those within 0.1 eV of each other differed by over 0.5 eV in the vacuum's step, and by up to 1.9 eV, or 30% of an ionisation energy."], "members": [{"member": "n = 1", "note": "A film that we count as having left this phase is 0.04 J/m² lower in r²SCAN+rVV10. Its faces have over 11 μC/cm² of uncancelled charge.", "r²SCAN+rVV10": 65.0}, {"member": "n = 2", "note": "A film that we count as having left this phase is 0.01 J/m² lower in r²SCAN+rVV10. Its faces have over 11 μC/cm² of uncancelled charge.", "r²SCAN+rVV10": 64.0}, {"member": "n = 3", "note": "Its faces have over 11 μC/cm² of uncancelled charge.", "r²SCAN+rVV10": 68.0}, {"member": "n = 4", "note": "Its faces have over 11 μC/cm² of uncancelled charge. Some of its molecules are on no cation, and its levels depend on how those are turned, so they aren't compared.", "r²SCAN+rVV10": 69.0}, {"member": "n = 5", "note": "Its faces have over 11 μC/cm² of uncancelled charge. Some of its molecules are on no cation, and its levels depend on how those are turned, so they aren't compared.", "r²SCAN+rVV10": 69.0}, {"member": "n = 6", "note": "Its faces have over 11 μC/cm² of uncancelled charge. Some of its molecules are on no cation, and its levels depend on how those are turned, so they aren't compared.", "r²SCAN+rVV10": 70.0}]}]}